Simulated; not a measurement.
{"formula": "Ti4TaZn5", "space_group": "P4/mmm", "property": "altermagnetism and spin splitting", "method": {"name": "r²SCAN", "program": "dft", "known_error": "Its classing of a given order agreed with a second analysis for all 137 antiferromagnets in our tests, so it is as sure as the calculated order and structure."}, "notes": ["In the calculated order, spins are parallel out to 2.82 Å, and opposed in all of the Ti2–Ti2 pairs at 3.86 Å and in all of the Ti1–Ti2 pairs at 3.86 Å. An element's sites are numbered as they come in the structure. The real crystal's pattern can be another.", "The values leave out spin–orbit coupling.", "The remaining notes are on the crystal's structure and ground state.", "r²SCAN can give a metal moments that are too large, or that the real one lacks, and can choose the wrong order."], "caution": "The crystal's structure or ground state is in some doubt; see the notes after the results.", "structure": {"cell": {"a": 2.822, "c": 19.388}, "sites": [["Ti", "2g", 0, 0, 0.2011], ["Ti", "2g", 0, 0, 0.4004], ["Ta", "1a", 0, 0, 0], ["Zn", "1d", 0.5, 0.5, 0.5], ["Zn", "2h", 0.5, 0.5, 0.1019], ["Zn", "2h", 0.5, 0.5, 0.3008]], "relaxed_in": "r²SCAN", "starting_structure": "a calculated one from the Alexandria database"}, "values": {"is_altermagnet": false, "largest_spin_moment_within_a_sphere_μB": 0.76}, "ground_state": {"method": "r²SCAN", "program": "dft", "energy_above_hull_meV_per_atom": 28, "magnetic_order": "antiferromagnetic", "kind_of_order_is_decided_in_this_method": false}, "notes_on_the_results": {"notes": ["It isn't an altermagnet, since a translation takes one spin's atoms to the other's, which makes the two spins' bands the same at every k-point. None of the orders that were searched is one.", "The remaining notes are on the crystal's structure and ground state.", "The magnetic order is undecided, since the lowest states are too close to rank with confidence."]}}